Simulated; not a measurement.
{"step": "Ir(MeCp)(chd)* + O* → Ir(MeCp)* + cyclo[CH(O)CHCH2CH2CHCH]*", "abbreviations": {"MeCp": "methylcyclopentadienyl, C6H7", "chd": "1,3-cyclohexadiene, C6H8"}, "face": "Ir(211)", "about": "Part of a network of reactions for the thermal atomic layer deposition of Ir on itself. The slab was cut from the crystal at rev-vdW-DF2's lattice (a = 3.859 Å), and is 8.5 Å thick, with its lowest 50% of atoms held. It has (111) terraces three atoms wide, between (100) steps. In rev-vdW-DF2's tests of this slab with Cl, CO and an adatom, a finer k-mesh than the energies' moved an energy of adsorption by up to 0.008 eV (0.4%), a wider cell (where the site was the same) by 0.009 eV (0.5%), and more held layers by 0.02 eV (1.2%), where the percentages are of those energies' mean size.", "method": "Plane-wave PAW DFT in our DFT code. rev-vdW-DF2 made the structures and vibrations, from starts that learned potentials proposed, and r²SCAN+rVV10, optB88-vdW and RPBE are single points on those structures. optB88-vdW is close kin to rev-vdW-DF2, so their agreement shows little, and RPBE has no dispersion, so it binds large fragments too weakly. A star marks what is adsorbed. Each fragment is alone in its cell on a clean face, where a film that grows is crowded and rough. Energies are electronic, with no zero-point energy unless they say so. The slab is Ir120, with its lowest 60 atoms held, in a cell of 1.82 nm² by 27.5 Å, with a dipole correction. Its k-mesh is 2×2 shifted for structures and 2×2 shifted for energies, which are extrapolated from a Gaussian smearing of 0.2 eV. Each energy had a search for lower electronic states. rev-vdW-DF2's also tested for a magnet, and the other methods have spin only where it found one. Wavenumbers are with the slab held still, so by the reduced mass the stretch of a bond to one of its atoms is too low, by up to about half where that atom is much the lighter. Reactants and products are each at their lowest found, and apart, from runs that aren't among those timed here. For a metal complex that any cycle doses, a whole silane, H2, O2, O3 and N2O, that is only among the forms in which it lands from the gas. Atoms count as bonded within 1.22 times the sum of their covalent radii plus 0.1 Å, and hollows of different stacking aren't told apart.", "search": "The learned potential PET-MAD began 64 scans, and refined the lowest. Another learned potential climbed from 32 copies of the lowest tops. DFT tried 2 of the lowest paths, and a lower one may exist. Moves between sites and conformers are taken to be faster than the step. One calculator jumped between all these structures, which is the likely cause of any warning on its trajectory's energy.", "known_errors": ["Against 15 barriers of small molecules on Ru, Rh, Ir and NiAl, derived from measurements (three are those of functionals that match molecular beams, one of them RPBE), the mean absolute error was 0.41 eV (46% of the mean size) in rev-vdW-DF2, 0.50 (55%) in r²SCAN+rVV10, 0.35 (39%) in optB88-vdW and 0.16 (18%) in RPBE. On average rev-vdW-DF2 put the 7 from the gas 0.56 eV (77%) too low, the 5 splittings on the surface 0.29 eV (31%) too low and the 3 recombinations 0.28 eV (22%) too high. In rev-vdW-DF2, 29 differences between them of over 0.2 eV (0.87 on average) were 58% off, and 86% had the right sign. So rev-vdW-DF2 missed our pass mark (0.2 eV and 25%, with differences under 50% off and 85% right in sign). RPBE met it. Trends between faces are barely tested. No measured case had a halogen, a precursor or a large ligand, or was on Mo or a silicide.", "In all 26 whole reactions that were checked against tabulated enthalpies (of metal halides, carbonyls and RuO₄), all four methods put the way from the gaseous precursor to the film too far uphill, by a mean 1.6 to 1.9 eV a molecule (47% to 57% of the mean size). Their spread doesn't show this error, and how it's shared among the steps is unknown.", "A random 162 steps were searched again on PET-MAD alone, about three times as hard and from another seed. In rev-vdW-DF2 its top was over 0.1 eV lower (about 14% of a typical barrier) in 24, and that much higher in 11. Only 10 of the lower ones were converged saddles that lead to the products, and those were at most 0.5 eV lower.", "As a test of the program alone, VASP made r²SCAN+rVV10 single points on the same structures for 1099 steps of smaller fragments without spin. Its barriers differed from our DFT code's by a mean 0.004 eV (0.6% of their mean size), and by at most 0.03."], "outcome": "On the lowest proposed path DFT couldn't converge this step's saddle, so the barrier is only an estimate, which may be too high or too low. The top is no stationary point: DFT relaxed it with its reacting coordinates held where PET-MAD's path was highest, and with springs on any other bond within the adsorbate that was about to part. ", "reaction_energy_eV": {"rev-vdW-DF2": 0.07, "r²SCAN+rVV10": 0.04, "optB88-vdW": 0.0, "RPBE": -0.34, "range": "0.41 eV, 364% of their mean size (0.07 eV without RPBE)", "signs": "differ, but only by RPBE's"}, "in_rev-vdW-DF2": {"apart": {"Ir(MeCp)(chd)*": "Ir to 5 Ir; C to 1 Ir (×7)", "O*": "O to 2 Ir", "Ir(MeCp)*": "Ir to 5 Ir", "cyclo[CH(O)CHCH2CH2CHCH]*": "O to 1 Ir; C to 1 Ir (×3)"}, "at_the_top": {"bonds_to_the_slab_Å": {"Ir1–Ir(s)": [2.47, 2.56, 2.65, 2.73, 2.88], "C9–Ir(s)": [2.16], "C11–Ir(s)": [2.16], "C15–Ir(s)": [2.12], "C17–Ir(s)": [2.16], "C19–Ir(s)": [2.15], "C27–Ir(s)": [2.35], "O29–Ir(s)": [1.98, 2.03]}, "own_bonds_Å": {"C2–C6": 1.5, "Ir1–C7": 2.12, "C6–C7": 1.47, "C7–C9": 1.5, "C9–C11": 1.49, "C6–C13": 1.38, "C11–C13": 1.45, "C15–C17": 1.52, "C17–C19": 1.44, "C19–C21": 1.52, "C21–C24": 1.53, "C15–C27": 1.43, "C24–C27": 1.5}, "bader_charge_e": -0.72, "bader_charges_e": {"Ir1": 0.09, "C2": 0.02, "C6": -0.03, "C7": -0.14, "C9": -0.1, "C11": -0.12, "C13": -0.03, "C15": -0.0, "C17": -0.11, "C19": -0.1, "C21": 0.05, "C24": 0.06, "C27": -0.06, "O29": -0.75}, "work_function_eV": {"clean": 5.53, "with_it": 4.46}, "d_band_centre_of_the_bonded_atoms_when_clean_eV": -2.08, "largest_move_of_a_slab_atom_Å": 0.37, "wavenumbers_cm-1": "45i 52 84 100 104 107 117 124 145 158 174 180 191 215 223 290 335 375 392 405 449 457 498 519 541 551 600 611 620 700 708 774 809 813 826 827 855 861 885 893 894 916 921 948 957 983 987 1010 1011 1014 1076 1133 1141 1156 1187 1200 1225 1238 1253 1277 1289 1304 1307 1337 1356 1372 1402 1412 1421 1423 1433 1473 2865 2900 2918 2925 2956 2964 2969 2971 3007 3009 3013 3035 3049 3086 3097"}}, "notes": ["Whatever has over nine atoms other than H is in a wider cell than the rest. Each energy is taken against its own cell's clean slab."], "doubts": ["Some of these results are doubtful; see the notes after them."], "notes_on_the_results": {"doubts": ["Ir(MeCp)(chd)* has a ring that lies on the slab, and holds its Ir by only one carbon, so it's well on the way to splitting."]}, "run_times": ["a search for a fragment's poses with the learned potential PET-MAD (148 atoms): 3,500 s on 16 vCPUs (Intel Xeon).", "a search for a step's saddles with the learned potential PET-MAD (149 atoms): 5,949 s on 16 vCPUs (Intel Xeon).", "rev-vdW-DF2 search for a saddle and its ends in our DFT code, with the learned potential PET-MAD choosing the steps (149 atoms): 36,842 s on 16 vCPUs (Intel Xeon).", "rev-vdW-DF2 relaxation of a slab in our DFT code (120 atoms): 117 s on 16 vCPUs (AMD EPYC).", "rev-vdW-DF2 single point on a slab in our DFT code, with a search for lower electronic states, 3 runs (120 to 149 atoms): 104 to 880 s each on 16 vCPUs (AMD EPYC, Intel Xeon).", "r²SCAN+rVV10 single point on a slab in our DFT code, with a search for lower electronic states, 2 runs (120 to 149 atoms): 311 to 330 s each on 16 vCPUs (AMD EPYC).", "optB88-vdW single point on a slab in our DFT code, with a search for lower electronic states, 2 runs (120 to 149 atoms): 120 to 223 s each on 16 vCPUs (AMD EPYC, Intel Xeon).", "RPBE single point on a slab in our DFT code, with a search for lower electronic states, 2 runs (120 to 149 atoms): 76 to 360 s each on 16 vCPUs (AMD EPYC, Intel Xeon).", "searches for saddles and their ends with a learned potential, and not DFT (149 atoms): 39 s on one shared H100.", "rev-vdW-DF2 force constants of an adsorbate by finite differences in our DFT code, 5 runs (149 atoms): 3,245 to 4,539 s each on 16 vCPUs (Intel Xeon)."]}